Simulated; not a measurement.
{"step": "Al(CH3CH(CH2)CH3)3* + TiCl4* → Al(CH3CH(CH2)CH3)3Cl* + TiCl3*", "abbreviations": {"CH3CH(CH2)CH3": "isobutyl, C4H9"}, "face": "Al₃Ti(110)", "about": "Part of a network of reactions for the thermal atomic layer deposition of Al3Ti on itself. The slab was cut from the crystal at rev-vdW-DF2's lattice (a = 3.833, c = 8.610 Å), and is 8.1 Å thick, with its lowest 57% of atoms held and Al outermost. In rev-vdW-DF2 it had the lowest surface energy of 23 endings of 9 low-index faces that aren't polar, each in its smallest cell, at chemical potentials midway between those of the film's equilibria with its two neighbouring solids. In rev-vdW-DF2's tests of this slab with Cl, CO and an adatom, a finer k-mesh than the energies' moved an energy of adsorption by up to 0.03 eV (1.9%), a wider cell (where the site was the same) by 0.007 eV (0.5%), and more held layers by 0.07 eV (4.5%), where the percentages are of those energies' mean size.", "method": "Plane-wave PAW DFT in our DFT code. rev-vdW-DF2 made the structures and vibrations, from starts that learned potentials proposed, and r²SCAN+rVV10, optB88-vdW and RPBE are single points on those structures. optB88-vdW is close kin to rev-vdW-DF2, so their agreement shows little, and RPBE has no dispersion, so it binds large fragments too weakly. A star marks what is adsorbed. Each fragment is alone in its cell on a clean face, where a film that grows is crowded and rough. Energies are electronic, with no zero-point energy unless they say so. The slab is Al88Ti24, with its lowest 64 atoms held, in a cell of 1.87 nm² by 30 Å, with a dipole correction. Its k-mesh is 2×2 shifted for structures and 2×2 shifted for energies, which are extrapolated from a Gaussian smearing of 0.2 eV. Each energy had a search for lower electronic states. rev-vdW-DF2's also tested for a magnet, and the other methods have spin only where it found one. Wavenumbers are with the slab held still, so by the reduced mass the stretch of a bond to one of its atoms is too low, by up to about half where that atom is much the lighter. Reactants and products are each at their lowest found, and apart, from runs that aren't among those timed here. For a metal complex that any cycle doses, a whole silane, H2, O2, O3 and N2O, that is only among the forms in which it lands from the gas. Atoms count as bonded within 1.22 times the sum of their covalent radii plus 0.1 Å, and hollows of different stacking aren't told apart.", "search": "The learned potential PET-MAD began 18 scans and 40 guesses with the bonds half made, and refined the lowest, which it also tried at 24 other places. Another learned potential climbed from 32 copies of the lowest tops. DFT tried 1 of the lowest paths, and a lower one may exist. Moves between sites and conformers are taken to be faster than the step. One calculator jumped between all these structures, which is the likely cause of any warning on its trajectory's energy.", "known_errors": ["Against 15 barriers of small molecules on Ru, Rh, Ir and NiAl, derived from measurements (three are those of functionals that match molecular beams, one of them RPBE), the mean absolute error was 0.41 eV (46% of the mean size) in rev-vdW-DF2, 0.50 (55%) in r²SCAN+rVV10, 0.35 (39%) in optB88-vdW and 0.16 (18%) in RPBE. On average rev-vdW-DF2 put the 7 from the gas 0.56 eV (77%) too low, the 5 splittings on the surface 0.29 eV (31%) too low and the 3 recombinations 0.28 eV (22%) too high. In rev-vdW-DF2, 29 differences between them of over 0.2 eV (0.87 on average) were 58% off, and 86% had the right sign. So rev-vdW-DF2 missed our pass mark (0.2 eV and 25%, with differences under 50% off and 85% right in sign). RPBE met it. Trends between faces are barely tested. No measured case had a halogen, a precursor or a large ligand, or was on Mo or a silicide.", "In all 26 whole reactions that were checked against tabulated enthalpies (of metal halides, carbonyls and RuO₄), all four methods put the way from the gaseous precursor to the film too far uphill, by a mean 1.6 to 1.9 eV a molecule (47% to 57% of the mean size). Their spread doesn't show this error, and how it's shared among the steps is unknown.", "A random 162 steps were searched again on PET-MAD alone, about three times as hard and from another seed. In rev-vdW-DF2 its top was over 0.1 eV lower (about 14% of a typical barrier) in 24, and that much higher in 11. Only 10 of the lower ones were converged saddles that lead to the products, and those were at most 0.5 eV lower.", "As a test of the program alone, VASP made r²SCAN+rVV10 single points on the same structures for 1099 steps of smaller fragments without spin. Its barriers differed from our DFT code's by a mean 0.004 eV (0.6% of their mean size), and by at most 0.03."], "outcome": "The top is a saddle that was converged on DFT's forces, with a negative curvature along its mode. DFT relaxations from its two sides gave the structures before and after it. Those could stop at 0.05 eV/Å, so either may be a shelf and no true minimum. It's the highest point of a path of several stages, not all of which DFT followed.", "top_above_the_reactants_eV": {"r²SCAN+rVV10": 1.43, "optB88-vdW": 1.2, "RPBE": 1.11}, "reaction_energy_eV": {"rev-vdW-DF2": 0.32, "r²SCAN+rVV10": 0.27, "optB88-vdW": 0.2, "RPBE": -0.07, "range": "0.39 eV, 181% of their mean size (0.12 eV without RPBE)", "signs": "differ, but only by RPBE's"}, "rates": {"about": "By transition-state theory, at kT/h over the highest in free energy of the top and the two sides, with no tunnelling, diffusion or count of equivalent paths. Where two fragments meet, a constant is per site, and is to be multiplied by both coverages. The adsorbate's atoms vibrate harmonically on a rigid slab, with imaginary modes and those under 50 cm⁻¹ raised to that, which understates the entropy of what is loosely bound.", "°C": [200, 300, 400], "forward": {"rev-vdW-DF2_zero_point_change_to_the_top_eV": -0.07, "rev-vdW-DF2_prefactor_over_the_top_at_300_°C_per_s": "4.8e+13", "log10_rate_constant_per_s": {"rev-vdW-DF2": [-0.3, 2.2, 4.0], "r²SCAN+rVV10": [-0.9, 1.7, 3.5], "optB88-vdW": [1.6, 3.7, 5.2], "RPBE": [2.5, 4.5, 5.9], "range": [3.4, 2.8, 2.4], "range_without_RPBE": [2.5, 2.0, 1.7]}}, "backward": {"rev-vdW-DF2_zero_point_change_to_the_top_eV": -0.02, "rev-vdW-DF2_prefactor_over_the_top_at_300_°C_per_s": "3.0e+12", "log10_rate_constant_per_s": {"rev-vdW-DF2": [1.5, 3.5, 4.8], "r²SCAN+rVV10": [0.3, 2.5, 4.0], "optB88-vdW": [2.1, 3.9, 5.2], "RPBE": [0.1, 2.3, 3.8], "range": [2.0, 1.6, 1.4], "range_without_RPBE": [1.8, 1.4, 1.2]}}}, "in_rev-vdW-DF2": {"apart": {"Al(CH3CH(CH2)CH3)3*": "Al to 2 Al; C to 1 Al", "TiCl4*": "Ti to 4 Al and 1 Ti; Cl to 1 Al (×4)", "Al(CH3CH(CH2)CH3)3Cl*": "Cl to 1 Al", "TiCl3*": "Ti to 4 Al and 1 Ti; Cl to 1 Al (×3)"}, "along_the_path": {"before": {"eV_against_the_top_on_the_structures_mesh": -0.53, "parting_Ti41–Cl45_Å": 2.52, "forming_Al1–Cl45_Å": 2.65, "bonded": "Ti to 5 Al; Cl to 1 Al (×4)"}, "top": {"eV_against_the_top_on_the_structures_mesh": 0.0, "parting_Ti41–Cl45_Å": 4.56, "forming_Al1–Cl45_Å": 2.41, "bonded": "Ti to 5 Al; Cl to 1 Al (×4)"}, "after": {"eV_against_the_top_on_the_structures_mesh": -0.58, "parting_Ti41–Cl45_Å": 6.83, "forming_Al1–Cl45_Å": 2.42, "bonded": "Ti to 5 Al; Cl to 1 Al (×3)"}}, "at_the_top": {"bonds_to_the_slab_Å": {"Ti41–Al(s)": [2.68, 2.84, 2.91, 2.92, 3.02], "Cl42–Al(s)": [2.4], "Cl43–Al(s)": [2.39], "Cl44–Al(s)": [2.59], "Cl45–Al(s)": [2.81]}, "own_bonds_Å": {"Al1–C2": 2.01, "C2–C5": 1.54, "C5–C7": 1.53, "C5–C11": 1.53, "Al1–C15": 1.99, "C15–C18": 1.54, "C18–C20": 1.53, "C18–C24": 1.53, "Al1–C28": 2.01, "C28–C31": 1.53, "C31–C33": 1.53, "C31–C37": 1.53, "Ti41–Cl42": 2.4, "Ti41–Cl43": 2.43, "Ti41–Cl44": 2.32, "Al1–Cl45": 2.41}, "bader_charge_e": -1.81, "bader_charges_e": {"Al1": 2.27, "C2": -0.63, "C5": 0.09, "C7": 0.01, "C11": 0.02, "C15": -0.65, "C18": 0.09, "C20": 0.03, "C24": 0.02, "C28": -0.62, "C31": 0.08, "C33": 0.01, "C37": 0.02, "Ti41": 1.27, "Cl42": -0.74, "Cl43": -0.74, "Cl44": -0.69, "Cl45": -0.82}, "work_function_eV": {"clean": 4.31, "with_it": 4.95}, "moment_of_the_cell_μB": 0.43, "largest_move_of_a_slab_atom_Å": 0.13, "wavenumbers_cm-1": "37i 35 41 48 53 58 62 63 63 67 72 73 74 81 89 94 96 101 107 127 131 136 136 159 161 168 176 180 208 232 235 242 250 260 267 269 279 288 299 330 342 348 376 378 401 405 414 426 557 589 599 635 654 682 800 803 808 883 894 899 926 931 932 933 938 940 976 981 993 1013 1043 1048 1128 1138 1142 1145 1150 1154 1178 1184 1190 1246 1262 1290 1297 1300 1305 1333 1335 1342 1355 1358 1361 1372 1382 1388 1424 1425 1428 1430 1431 1436 1439 1443 1447 1447 1450 1452 2612 2826 2854 2858 2872 2876 2883 2892 2894 2900 2910 2912 2916 2925 2927 2955 2963 2972 2974 2976 2980 2982 2984 2989 2998 3000 3007", "structure_Å": "Al1 0.00 0.00 3.84; C2 0.88 -1.66 3.14; H3 0.08 -2.41 2.96; H4 1.31 -1.45 2.14; C5 1.98 -2.30 4.01; H6 1.55 -2.55 5.00; C7 2.51 -3.61 3.40; H8 3.27 -4.09 4.04; H9 1.69 -4.34 3.26; H10 2.97 -3.42 2.42; C11 3.14 -1.33 4.23; H12 2.82 -0.42 4.77; H13 3.57 -1.01 3.27; H14 3.96 -1.79 4.81; C15 -1.12 -0.24 5.47; H16 -0.50 0.11 6.32; H17 -1.99 0.44 5.45; C18 -1.61 -1.67 5.77; H19 -0.75 -2.36 5.75; C20 -2.24 -1.77 7.17; H21 -1.52 -1.46 7.95; H22 -3.12 -1.11 7.25; H23 -2.56 -2.80 7.40; C24 -2.61 -2.15 4.72; H25 -2.18 -2.13 3.71; H26 -2.96 -3.17 4.93; H27 -3.50 -1.49 4.71; C28 1.08 1.70 3.74; H29 1.98 1.52 3.10; H30 1.49 1.84 4.76; C31 0.42 3.01 3.30; H32 0.08 2.89 2.24; C33 1.41 4.18 3.30; H34 1.76 4.39 4.32; H35 2.29 3.95 2.68; H36 0.94 5.11 2.91; C37 -0.82 3.35 4.12; H38 -0.56 3.46 5.19; H39 -1.59 2.57 4.05; H40 -1.27 4.31 3.80; Ti41 -5.31 -2.11 1.45; Cl42 -5.15 0.07 2.45; Cl43 -7.53 -2.40 2.42; Cl44 -4.60 -4.10 2.40; Cl45 -1.56 0.42 2.05; Al(s) -5.24 -2.09 -1.22; Al(s) -5.52 -4.64 0.03; Al(s) -4.95 0.44 0.09; Al(s) -2.78 -1.19 0.10; Al(s) -7.66 -2.97 0.10"}}, "notes": ["Whatever has over nine atoms other than H is in a wider cell than the rest. Each energy is taken against its own cell's clean slab."], "doubts": ["Some of these results are doubtful; see the notes after them."], "notes_on_the_results": {"doubts": ["TiCl3* has a moment in r²SCAN+rVV10 that differs from rev-vdW-DF2's by over 2 μB, so that energy may include the slab's own magnetism.", "The top has a moment in r²SCAN+rVV10 that differs from rev-vdW-DF2's by over 2 μB, so that energy may include the slab's own magnetism."]}, "run_times": ["a search for a fragment's poses with the learned potential PET-MAD (152 atoms): 2,064 s on 16 vCPUs (AMD EPYC).", "a search for a step's saddles with the learned potential PET-MAD (157 atoms): 3,719 s on 16 vCPUs (Intel Xeon).", "rev-vdW-DF2 search for a saddle and its ends in our DFT code, with the learned potential PET-MAD choosing the steps (157 atoms): 1,648 s on 16 vCPUs (AMD EPYC).", "rev-vdW-DF2 relaxation of a slab in our DFT code (112 atoms): 39 s on 16 vCPUs (AMD EPYC).", "rev-vdW-DF2 single point on a slab in our DFT code, with a search for lower electronic states, 3 runs (112 to 157 atoms): 28 to 780 s each on 16 vCPUs (AMD EPYC, Intel Xeon).", "r²SCAN+rVV10 single point on a slab in our DFT code, with a search for lower electronic states, 2 runs (112 to 157 atoms): 76 to 2,118 s each on 16 vCPUs (AMD EPYC, Intel Xeon).", "optB88-vdW single point on a slab in our DFT code, with a search for lower electronic states, 2 runs (112 to 157 atoms): 32 to 741 s each on 16 vCPUs (AMD EPYC, Intel Xeon).", "RPBE single point on a slab in our DFT code, with a search for lower electronic states, 2 runs (112 to 157 atoms): 31 to 145 s each on 16 vCPUs (AMD EPYC).", "searches for saddles and their ends with a learned potential, and not DFT (157 atoms): 40 s on one shared H100.", "rev-vdW-DF2 force constants of an adsorbate by finite differences in our DFT code, 8 runs (157 atoms): 1,173 to 4,415 s each on 16 vCPUs (AMD EPYC, Intel Xeon)."]}